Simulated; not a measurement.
{"formula": "TiAu2", "space_group": "I4/mmm", "property": "relaxed structure and ground state", "method": {"name": "optB86b-vdW", "program": "VASP 6.6.1", "in_general": "The crystal is relaxed with density functional theory in VASP, a plane-wave PAW code, using optB86b-vdW, a nonlocal van der Waals functional, with spin. DFT starts from a learned potential's guess (PET-MAD or PET-OMat) where that lies near the starting structure, and from the starting structure too where the guess goes far. A few collinear magnetic orders are tried wherever a moment survives, and the relaxation keeps the starting symmetry unless such an order lowers it. All this is at 0 K, for perfectly ordered crystals, without zero-point energy, spin–orbit coupling or a Hubbard U. VASP gives the energies, forces and stresses, and our own optimiser moves the atoms and the cell, with the stress corrected for the finite cutoff."}, "structure": {"cell": {"a": 3.435, "c": 8.543}, "sites": [["Ti", "2a", 0, 0, 0], ["Au", "4e", 0, 0, 0.3356]], "relaxed_in": "optB86b-vdW", "starting_structure": "a calculated one from the Materials Project", "before_relaxation": {"space_group": "I4/mmm", "cell": {"a": 3.437, "c": 8.579}, "sites": [["Ti", "2a", 0, 0, 0], ["Au", "4e", 0, 0, 0.3356]]}}, "values": {"volume_Å3_per_atom": 16.8, "density_g_per_cm3": 14.56, "formation_energy_eV_per_atom": -0.47, "band_gap_eV": 0.0, "magnetic_order": "antiferromagnetic", "net_spin_moment_μB_per_formula_unit": 0.0, "largest_atomic_spin_moment_μB": 0.42}, "notes_on_the_results": {"notes": ["Relaxed TiAu₂: space group I4/mmm, 3 atoms in the primitive cell, 16.80 Å³ per atom, 14.56 g/cm³", "Neighbours: Ti has 10 Au (8 at 2.81 and 2 at 2.87 Å) and 4 Ti at 3.43 Å. Au has 5 Ti (4 at 2.81 and 1 at 2.87 Å) and 5 Au (1 at 2.81 and 4 at 2.83 Å).", "Formation energy: −0.470 eV per atom, from ω-Ti (space group P6/mmm; optB86b-vdW puts this form 11 meV per atom lower than hcp Ti) and fcc Au (space group Fm-3m).", "Magnetism: antiferromagnetic, with no net moment. Spins are parallel out to 4.86 Å, and opposed in all of the Ti–Ti pairs at 4.91 Å and in none at 6.87 Å. The spins form alternating (001) layers, 4.3 Å apart. The moments within atomic spheres, whose radii are about 0.4 of each atom's shortest bond and so grow with it, are Ti ±0.42 μB. DFT often gives a metal weak moments that the real one lacks, so these may not be real.", "This is the lowest state found from five collinear starts. On the structure relaxed from parallel spins, rougher runs with fewer k-points give the states these energies in meV per Ti, by the share of Ti–Ti pairs that are opposed: this order (none at 3.44 Å and all at 4.91 Å), −8.5; parallel (0.3 μB on Ti), 0; half at 3.44 Å and half at 4.91 Å (0.2 μB on Ti), +4.5; no moments, +7.8. With each relaxed and with the full k-points, this state lies 8.4 meV per Ti below parallel spins.", "Band gap (optB86b-vdW): none, so it is a metal. The density of states at the Fermi level, averaged over about 0.1 eV, is 0.49 per eV per atom."]}, "run_times": {"this_calculation": ["VASP, optB86b-vdW single point, 8 runs: from 23 s (3 atoms, 512 k-points, light settings) to 3.4 min (6 atoms, 288 k-points, spin-polarised, light settings) on 16 vCPUs, summing to 12 min.", "The learned potential PET-OMat, finite-difference Hessian to precondition DFT's relaxation, 3 runs: from 10 s (6 atoms) to 14 s (3 atoms) on 4 vCPUs (AMD EPYC), summing to 35 s.", "VASP, optB86b-vdW relaxation, 3 runs (spin-polarised, 3 steps): from 79 s (3 atoms, 400 k-points) to 7.0 min (6 atoms, 1,152 k-points) on 16 vCPUs, summing to 12 min.", "VASP, optB86b-vdW single point with band energies (6 atoms, 1,152 k-points, bands at 130 k-points, spin-polarised): 4.1 min on 16 vCPUs (AMD EPYC).", "Together these used 7.7 vCPU-hours."]}}